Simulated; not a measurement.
{"formula": "Y4AuC2Sb", "space_group": "P-6m2", "property": "electric field gradients and quadrupole couplings", "method": {"name": "r²SCAN", "program": "dft", "known_error": "These runs use's own PAW data, which differ from the ground state's."}, "notes": ["The gradients are for atoms at rest. Vzz is the tensor's principal value of largest size. A coupling is the size of eQVzz/h, for the isotope's tabulated quadrupole moment Q (Stone, IAEA, INDC(NDS)-0833, 2021). A site's number counts its element's sites in the structure's order.", "Spin–orbit coupling is left out, which can move the gradients at and beside Au and Sb. In our tests it moved some heavy elements' by next to nothing, and Bi's in Bi₂Se₃ by over half."], "caution": "Some of these results are doubtful; see the notes after them.", "structure": {"cell": {"a": 3.7, "c": 14.376}, "sites": [["Y", "2g", 0, 0, 0.3329], ["Y", "2h", "1/3", "2/3", 0.1478], ["Au", "1a", 0, 0, 0], ["C", "2i", "2/3", "1/3", 0.2402], ["Sb", "1d", "1/3", "2/3", 0.5]], "relaxed_in": "r²SCAN", "starting_structure": "a calculated one from the Open Quantum Materials Database"}, "values": {"sites": {"Y1": {"Vzz_1e21_V_per_m2": 0.98, "asymmetry": 0.0}, "Y2": {"Vzz_1e21_V_per_m2": 0.8, "asymmetry": 0.0}, "Au": {"Vzz_1e21_V_per_m2": 30.4, "asymmetry": 0.0, "Vzz_axis": "along c", "isotope": "197Au", "quadrupole_coupling_size_MHz": 402, "highest_NQR_line_MHz": 201}, "C": {"Vzz_1e21_V_per_m2": 0.43, "asymmetry": 0.0}, "Sb": {"Vzz_1e21_V_per_m2": -33.6, "asymmetry": 0.0, "isotope": "121Sb", "quadrupole_coupling_size_MHz": 442, "highest_NQR_line_MHz": 132}}}, "ground_state": {"method": "r²SCAN", "program": "dft", "energy_above_hull_meV_per_atom": 111, "magnetic_order": "none"}, "notes_on_the_results": {"notes": ["By Löwdin's projections in the DFT code, Au's d orbitals hold 9.67 electrons, and dxy + dx²−y² − (dxz + dyz)/2 − dz² is +0.04, with z along the axis of Vzz. These counts move charge from anions to cations, so they compare only between sites with like neighbours, and to about 0.03 electron. A positive imbalance makes Vzz more positive, but uneven p orbitals, which aren't counted, often outweigh it.", "The gradient at Au is less sure than the known error says. Those of linear gold(I) were 11 to 38% too small, and those of square-planar gold(III) up to 1.9 mm/s off, most of all where the measured one is near zero.", "At Y1, Y2, C and Sb, a coarser mesh of k-points may change the gradient by up to a quarter, or by 0.04 × 10²¹ V/m² where it is small."]}, "run_times": {"this_property": ["r²SCAN single point with electric field gradients (8 atoms, 2,904 k-points): 4.3 min on 4 vCPUs (Intel Xeon).", "r²SCAN single point with electric field gradients on a coarser k-mesh as a check (8 atoms, 1,445 k-points): 34 s on 4 vCPUs (Intel Xeon).", "r²SCAN single point (8 atoms, 676 k-points): 20 s on 4 vCPUs (Intel Xeon).", "Together these used 21 vCPU-minutes."]}}